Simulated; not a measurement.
{"formula": "LaTc2Si2B", "space_group": "P4/mmm", "property": "plasma frequency and Fermi velocity", "method": {"name": "r²SCAN", "program": "The DFT code and BoltzTraP2 26.3.1", "known_error": "In our tests on 28 metals, its plasma frequencies missed the measured ones by 13% in the median and were mostly too high, most of all in the magnets Fe and FeSn, at 1.7 and 2.6 times the measured."}, "notes": ["BoltzTraP2 interpolated the bands from 3536 irreducible k-points. The sums over the Fermi surface are at 300 K, without spin–orbit coupling. The plasma frequency is Drude's, unscreened. All electrons are taken to have one mean free path λ, which isn't calculated. Correlations that make electrons heavier are left out."], "values": {"plasma_frequency_eV": 2.14, "rms_fermi_velocity_1e5_m_per_s": 3.21, "resistivity_times_mean_free_path_1e-16_ohm_m2": 37.1, "lowest_plasma_frequency_eV": 1.91, "highest_plasma_frequency_eV": 2.24, "resistivity_times_mean_free_path_along_best_axis_1e-16_ohm_m2": 31.8, "resistivity_times_mean_free_path_along_worst_axis_1e-16_ohm_m2": 55.7}, "structure": {"cell": {"a": 4.232, "c": 5.404}, "sites": [["La", "1a", 0, 0, 0], ["Tc", "2e", 0, 0.5, 0.5], ["Si", "2h", 0.5, 0.5, 0.2424], ["B", "1b", 0, 0, 0.5]], "relaxed_in": "r²SCAN", "starting_structure": "a calculated one from the Alexandria database"}, "ground_state": {"method": "r²SCAN", "program": "dft", "energy_above_hull_meV_per_atom": 0, "magnetic_order": "none"}, "notes_on_the_results": {"notes": ["The plasma frequency is 2.24 eV in the ab plane and 1.91 along c, with a root mean square of 2.14. On their own k-mesh, these sums have 0.27 states per eV and atom at the Fermi level.", "The resistivity times λ is 31.8 × 10⁻¹⁶ Ω m² in the ab plane and 55.7 along c, with a harmonic mean of 37.1."]}, "run_times": {"this_property": ["r²SCAN single point with band energies, 6 runs (6 atoms, 490 k-points): from 14 s to 29 s (both of those: bands at 320 k-points) on 4 vCPUs (Intel Xeon), summing to 2.1 min.", "r²SCAN single point with band energies, 4 runs (6 atoms, 490 k-points): from 10 s (bands at 486 k-points) to 18 s (bands at 1,768 k-points) on 16 vCPUs (Intel Xeon), summing to 48 s.", "BoltzTraP2, band interpolation and Boltzmann transport, 4 runs (6 atoms): from 3 s (3 bands, 90 irreducible k-points) to 12 s (4 bands, 1,296 irreducible k-points) on 4 vCPUs (AMD EPYC), summing to 27 s.", "BoltzTraP2, band interpolation and Boltzmann transport (6 atoms, 4 bands, 3,536 irreducible k-points): 59 s on 32 vCPUs (AMD EPYC).", "Together these used 54 vCPU-minutes."]}}